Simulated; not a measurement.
{"series": "H beside an impurity on one O site of amorphous InGaZnO₄ (at O131) in a stack of amorphous SiO₂ on amorphous InGaZnO₄ (model 2), by the impurity", "what_changes": "the impurity", "about": "These values are gathered from the members' own records, and the series may have further members that aren't given here. A pair of members is compared in the methods that have both. The methods disagree on it if two put it in opposite orders, each by more than any stated margin, and it's otherwise too close to tell if one is within that margin. Signs are counted likewise. A percentage is null where the mean size is within the margin. Agreement between methods doesn't show that they're right.", "quantities": [{"quantity": "the binding energy against the free atoms or radicals, in eV, with the Fermi level at mid-gap in amorphous InGaZnO₄"}, {"quantity": "the energy that passivation takes up, in eV, with atoms exchanged with their elements and the Fermi level at mid-gap in amorphous InGaZnO₄"}, {"quantity": "the level +2/+1 with the passivant, in eV over the valence edge of amorphous InGaZnO₄", "methods_and_checks": ["Plane-wave PAW DFT, with waves that fade out about a cutoff of 510 eV and end at 561, the one k-point (¼, ¼, ¼) and 0.01 eV of Gaussian smearing. The meta-GGA r²SCAN and the screened hybrid HSE06 each relaxed all the atoms, at a fixed lattice. The learned potential PET-MAD proposed the forms. Each defect is in its lowest held charge, and a group such as OH is whole unless a note says otherwise. A layer's band edges are calculated apart, in the same functional on a k-mesh, and lined up by the potential at its inner atoms. They are the bulk material's, and lack a thin layer's confinement, though a monolayer's are those of the lone sheet. A crystal's have r²SCAN's shift from spin–orbit coupling, which nothing else has, and a glass's lie in the tails of its bands. Against 10 measured activation energies of H₂'s reaction with dangling bonds and of the H's loss, with zero-point terms, HSE06 was 0.35 eV off on average (16% of their size). That missed our marks, but beat predicting no change between like cases. The others' mean misses were: HISS 0.36 eV (17%), r²SCAN 0.39 eV (18%). At the Si and Ge of a channel, its barriers counted from H₂ in the gas were on average 0.33 eV too low (21%), and its energies to free an H atom 0.48 eV too high (18%). Some of the measured barriers count from H₂ dissolved in the oxide, which could move that first error by 0.1 eV (6%) either way. Those are all in Si, SiGe, SiC or SiO₂, and no other material's, passivant's or step's energy was checked. r²SCAN's anharmonic X–H stretches were on average 2.6% from 12 measured ones, some of them on free surfaces. That failed our check, as it did no better between like cases than predicting no change. Against 10 measured levels of dangling bonds at Si and SiC under SiO₂, HSE06 was 0.58 eV off on average (28% of the gap). That failed our check, as it did no better between like cases than predicting no change. On Si its +1/0 levels were on average 0.31 eV too low (28%), and its 0/−1 levels 0.13 eV too high (12%). On SiC those of a C adatom over a second-layer C, which may not be the measured centre, were 2.01 eV too high (62%). Against 46 measured levels of main-group defects in bulk crystals, placed in the middle of such stacks' channels, HSE06 gave a value for 43, and was 0.13 eV off on average (7% of the gap). That missed our marks, but beat predicting no change between like cases. Against 24 measured levels of transition metals placed likewise, HSE06 was 0.18 eV off on average (13% of the gap). That passed our check. Against 9 measured levels in insulators, which are less surely assigned, HSE06 gave a value for 7, and was 0.54 eV off on average (8% of the insulator's calculated gap), mostly too low. That missed our marks, but beat predicting no change between like cases. Against 36 measured valence offsets at insulators, HSE06 was 0.73 eV off on average (36% of their size), mostly too low. That missed our marks, but beat predicting no change between like cases. HSE06's isotropic hyperfine couplings were a median of 22% from 9 measured ones. That missed our marks, but beat predicting no change between like cases. For amorphous SiO₂ on amorphous InGaZnO₄ (model 2), the HSE06 barrier for holes from amorphous InGaZnO₄ into amorphous SiO₂, as a mean over its interfaces, is 0.48 eV (30%) under one laboratory's measurement."], "members": [{"member": "C", "note": "In HSE06 these two charges are never the lowest together. In HSE06's charge +7 and +5 the passivant isn't bonded to C246, as it is in the rest. A level between the two sorts moves the passivant, which may have a barrier. Bare: In HSE06 these atoms have left their sites in the clean stack, by up to 2.4 Å: in charge +6, C246, Ga20, O120 and O134; in charge +4, C246, Ga20, O75, O120 and O134. The energies and levels of such a charge include that rearrangement. Bare: In HSE06's charge +6 and +4 the stack has rebonded well beyond the defect, and an atom over 5 Å away has moved by over 1 Å. Its energy and levels include that rearrangement. Bare: In HSE06 the far atoms' potential fits the model of charge +6 and +4 poorly, so its correction is less sure. With the passivant: In HSE06 these atoms have left their sites in the clean stack, by up to 3.6 Å: in charge +7, C246, Ga20, O86, O120 and O134; in charge +5, C246, Ga20, Zn56, O75, O120 and O134; in charge +3, In36, Zn56, O76, O120 and O183; in charge +2 and +1, C246, O120 and O134. The energies and levels of such a charge include that rearrangement. With the passivant: In HSE06's charge +7, +5, +2, +1 and 0 the stack has rebonded well beyond the defect, and an atom over 5 Å away has moved by over 1 Å. Its energy and levels include that rearrangement. With the passivant: In HSE06 the far atoms' potential fits the model of charge +7, +5 and +3 poorly, so its correction is less sure.", "HSE06": 2.07, "HISS": 2.65, "TASK": 1.28, "r²SCAN": 1.27}, {"member": "N", "note": "In HSE06 these two charges are never the lowest together. In HSE06's charge +6, +5, +2, +1 and 0 the passivant isn't bonded to N246, as it is in the rest. A level between the two sorts moves the passivant, which may have a barrier. Bare: In HSE06 these atoms have left their sites in the clean stack, by up to 2.2 Å: in charge +5 and +4, N246 and Ga20. The energies and levels of such a charge include that rearrangement. Bare: In charge 0 the atoms ended in different forms in HSE06 and r²SCAN, so part of their difference is one of structure. Bare: In HSE06's charge +5 and +4 the stack has rebonded well beyond the defect, and an atom over 5 Å away has moved by over 1 Å. Its energy and levels include that rearrangement. Bare: In HSE06 the far atoms' potential fits the model of charge +5 and +4 poorly, so its correction is less sure. With the passivant: In HSE06 these atoms have left their sites in the clean stack, by up to 2.6 Å: in charge +6, +5 and +4, N246 and Ga20; in charge +2, N246. The energies and levels of such a charge include that rearrangement. With the passivant: In charge +2 the atoms ended in different forms in HSE06 and r²SCAN, so part of their difference is one of structure. With the passivant: In HSE06's charge +6, +5, +4, +2 and +1 the stack has rebonded well beyond the defect, and an atom over 5 Å away has moved by over 1 Å. Its energy and levels include that rearrangement. With the passivant: In HSE06 the far atoms' potential fits the model of charge +6, +5 and +4 poorly, so its correction is less sure. ", "HSE06": 1.05, "HISS": 1.34, "TASK": -0.37, "r²SCAN": 0.21}], "agreement": {"margin": 0.05, "HISS against HSE06": {"on_each_member's_sign": {"agree": 2, "disagree": 0}, "on_each_pair's_order": {"agree": 1, "disagree": 0}, "mean_difference": 0.435, "mean_absolute_difference_as_percent_of_the_mean_size": 27.9, "mean_absolute_difference_in_changes_between_members_as_percent_of_their_mean_size": 28.4}, "TASK against HSE06": {"on_each_member's_sign": {"agree": 1, "disagree": 1}, "on_each_pair's_order": {"agree": 1, "disagree": 0}, "mean_absolute_difference_as_percent_of_the_mean_size": 70.8, "mean_absolute_difference_in_changes_between_members_as_percent_of_their_mean_size": 61.8}, "r²SCAN against HSE06": {"on_each_member's_sign": {"agree": 2, "disagree": 0}, "on_each_pair's_order": {"agree": 1, "disagree": 0}, "mean_difference": -0.82, "mean_absolute_difference_as_percent_of_the_mean_size": 52.6, "mean_absolute_difference_in_changes_between_members_as_percent_of_their_mean_size": 3.9}}}, {"quantity": "the level +1/0 with the passivant, in eV over the valence edge of amorphous InGaZnO₄", "methods_and_checks": ["Plane-wave PAW DFT, with waves that fade out about a cutoff of 510 eV and end at 561, the one k-point (¼, ¼, ¼) and 0.01 eV of Gaussian smearing. The meta-GGA r²SCAN and the screened hybrid HSE06 each relaxed all the atoms, at a fixed lattice. The learned potential PET-MAD proposed the forms. Each defect is in its lowest held charge, and a group such as OH is whole unless a note says otherwise. A layer's band edges are calculated apart, in the same functional on a k-mesh, and lined up by the potential at its inner atoms. They are the bulk material's, and lack a thin layer's confinement, though a monolayer's are those of the lone sheet. A crystal's have r²SCAN's shift from spin–orbit coupling, which nothing else has, and a glass's lie in the tails of its bands. Against 10 measured activation energies of H₂'s reaction with dangling bonds and of the H's loss, with zero-point terms, HSE06 was 0.35 eV off on average (16% of their size). That missed our marks, but beat predicting no change between like cases. The others' mean misses were: HISS 0.36 eV (17%), r²SCAN 0.39 eV (18%). At the Si and Ge of a channel, its barriers counted from H₂ in the gas were on average 0.33 eV too low (21%), and its energies to free an H atom 0.48 eV too high (18%). Some of the measured barriers count from H₂ dissolved in the oxide, which could move that first error by 0.1 eV (6%) either way. Those are all in Si, SiGe, SiC or SiO₂, and no other material's, passivant's or step's energy was checked. r²SCAN's anharmonic X–H stretches were on average 2.6% from 12 measured ones, some of them on free surfaces. That failed our check, as it did no better between like cases than predicting no change. Against 10 measured levels of dangling bonds at Si and SiC under SiO₂, HSE06 was 0.58 eV off on average (28% of the gap). That failed our check, as it did no better between like cases than predicting no change. On Si its +1/0 levels were on average 0.31 eV too low (28%), and its 0/−1 levels 0.13 eV too high (12%). On SiC those of a C adatom over a second-layer C, which may not be the measured centre, were 2.01 eV too high (62%). Against 46 measured levels of main-group defects in bulk crystals, placed in the middle of such stacks' channels, HSE06 gave a value for 43, and was 0.13 eV off on average (7% of the gap). That missed our marks, but beat predicting no change between like cases. Against 24 measured levels of transition metals placed likewise, HSE06 was 0.18 eV off on average (13% of the gap). That passed our check. Against 9 measured levels in insulators, which are less surely assigned, HSE06 gave a value for 7, and was 0.54 eV off on average (8% of the insulator's calculated gap), mostly too low. That missed our marks, but beat predicting no change between like cases. Against 36 measured valence offsets at insulators, HSE06 was 0.73 eV off on average (36% of their size), mostly too low. That missed our marks, but beat predicting no change between like cases. HSE06's isotropic hyperfine couplings were a median of 22% from 9 measured ones. That missed our marks, but beat predicting no change between like cases. For amorphous SiO₂ on amorphous InGaZnO₄ (model 2), the HSE06 barrier for holes from amorphous InGaZnO₄ into amorphous SiO₂, as a mean over its interfaces, is 0.48 eV (30%) under one laboratory's measurement."], "members": [{"member": "C", "note": "In HSE06 these two charges are never the lowest together. In HSE06's charge +7 and +5 the passivant isn't bonded to C246, as it is in the rest. A level between the two sorts moves the passivant, which may have a barrier. Bare: In HSE06 these atoms have left their sites in the clean stack, by up to 2.4 Å: in charge +6, C246, Ga20, O120 and O134; in charge +4, C246, Ga20, O75, O120 and O134. The energies and levels of such a charge include that rearrangement. Bare: In HSE06's charge +6 and +4 the stack has rebonded well beyond the defect, and an atom over 5 Å away has moved by over 1 Å. Its energy and levels include that rearrangement. Bare: In HSE06 the far atoms' potential fits the model of charge +6 and +4 poorly, so its correction is less sure. With the passivant: In HSE06 these atoms have left their sites in the clean stack, by up to 3.6 Å: in charge +7, C246, Ga20, O86, O120 and O134; in charge +5, C246, Ga20, Zn56, O75, O120 and O134; in charge +3, In36, Zn56, O76, O120 and O183; in charge +2 and +1, C246, O120 and O134. The energies and levels of such a charge include that rearrangement. With the passivant: In HSE06's charge +7, +5, +2, +1 and 0 the stack has rebonded well beyond the defect, and an atom over 5 Å away has moved by over 1 Å. Its energy and levels include that rearrangement. With the passivant: In HSE06 the far atoms' potential fits the model of charge +7, +5 and +3 poorly, so its correction is less sure.", "HSE06": 2.77, "HISS": 3.08, "TASK": 1.73, "r²SCAN": 1.67}, {"member": "N", "note": "In HSE06 these two charges are never the lowest together. In HSE06's charge +6, +5, +2, +1 and 0 the passivant isn't bonded to N246, as it is in the rest. A level between the two sorts moves the passivant, which may have a barrier. Bare: In HSE06 these atoms have left their sites in the clean stack, by up to 2.2 Å: in charge +5 and +4, N246 and Ga20. The energies and levels of such a charge include that rearrangement. Bare: In charge 0 the atoms ended in different forms in HSE06 and r²SCAN, so part of their difference is one of structure. Bare: In HSE06's charge +5 and +4 the stack has rebonded well beyond the defect, and an atom over 5 Å away has moved by over 1 Å. Its energy and levels include that rearrangement. Bare: In HSE06 the far atoms' potential fits the model of charge +5 and +4 poorly, so its correction is less sure. With the passivant: In HSE06 these atoms have left their sites in the clean stack, by up to 2.6 Å: in charge +6, +5 and +4, N246 and Ga20; in charge +2, N246. The energies and levels of such a charge include that rearrangement. With the passivant: In charge +2 the atoms ended in different forms in HSE06 and r²SCAN, so part of their difference is one of structure. With the passivant: In HSE06's charge +6, +5, +4, +2 and +1 the stack has rebonded well beyond the defect, and an atom over 5 Å away has moved by over 1 Å. Its energy and levels include that rearrangement. With the passivant: In HSE06 the far atoms' potential fits the model of charge +6, +5 and +4 poorly, so its correction is less sure. ", "HSE06": 0.8}]}]}